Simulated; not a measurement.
{"formula": "CdS", "space_group": "R3m", "property": "spin–orbit splittings at the band edges", "method": {"name": "r²SCAN with spin–orbit coupling", "program": "dft", "known_error": "In our tests on 11 semiconductors with no atom heavier than tellurium, r²SCAN's split-off energies were typically 5% under the measured ones (in Carrier and Wei, arXiv:cond-mat/0403409), while its gaps are usually too narrow, and its spin splittings have had only one test against measurement (Sakano et al., arXiv:1205.3005)."}, "notes": ["The bands, and so the gap, were made self-consistent with spin–orbit coupling, with no atom moved.", "The remaining notes are on the crystal's structure and ground state.", "The gap in r²SCAN+rVV10 is typically 20 to 30% too narrow, by our tests."], "structure": {"cell": {"a": 4.139, "c": 60.745}, "sites": [["Cd", "3a", 0, 0, 0], ["Cd", "3a", 0, 0, 0.1111], ["Cd", "3a", 0, 0, 0.2222], ["Cd", "3a", 0, 0, 0.3889], ["Cd", "3a", 0, 0, 0.6111], ["Cd", "3a", 0, 0, 0.8334], ["S", "3a", 0, 0, 0.0417], ["S", "3a", 0, 0, 0.1528], ["S", "3a", 0, 0, 0.2639], ["S", "3a", 0, 0, 0.4307], ["S", "3a", 0, 0, 0.6528], ["S", "3a", 0, 0, 0.8751]], "relaxed_in": "r²SCAN+rVV10", "starting_structure": "a calculated one from the Alexandria database"}, "values": {"r²SCAN_gap_without_the_coupling_eV": 1.6, "r²SCAN_gap_with_the_coupling_eV": 1.59, "valence_top_at": "Γ", "conduction_bottom_at": "Γ", "valence_spin_splitting_meV": 0, "valence_spin_splitting_coefficient_α_eV_Å": "under 0.05", "conduction_spin_splitting_meV": 0, "conduction_spin_splitting_coefficient_α_eV_Å": "under 0.05"}, "measured": ["Measured on CdS (hexagonal (greenockite)): band gap 2.42 eV (direct).", "Measured on CdS (P63mc): band gap 2.42 eV (bulk).", "Measured on CdS (phase not stated): band gap 2.4 eV (bulk crystal)."], "ground_state": {"method": "r²SCAN+rVV10", "program": "dft", "energy_above_hull_meV_per_atom": 0, "magnetic_order": "none"}, "notes_on_the_results": {"notes": ["Without the coupling, neither edge is a threefold level that lies clear of the other bands, so no split-off energy is given.", "Spins at the valence edge: the band's two branches lie within 1 meV of each other. Near Γ they have no splitting that is linear in k, or one with a coefficient under 0.05 eV Å. The fit gives about 0.018, which is too small to be resolved here.", "Spins at the conduction edge: the band's two branches lie within 1 meV of each other. Near Γ they have no splitting that is linear in k, or one with a coefficient under 0.05 eV Å."]}, "run_times": {"this_property": ["r²SCAN single point, 2 runs (12 atoms): 11 s (49 k-points) and 24 s (169 k-points) on 4 vCPUs (AMD EPYC).", "r²SCAN single point with band energies, 2 runs (12 atoms, 49 k-points): 13 s (bands at 3 k-points) and 22 s (bands at 28 k-points) on 4 vCPUs (AMD EPYC).", "r²SCAN+SOC single point with band energies (12 atoms, 49 k-points, with a search for the band edges over many further k-points): 29 s on 16 vCPUs (AMD EPYC).", "Together these used 12 vCPU-minutes."]}}